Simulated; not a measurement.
{"formula": "MnAu", "space_group": "P4/mmm", "property": "altermagnetism and spin splitting", "method": {"name": "r²SCAN", "program": "dft", "known_error": "Its classing of a given order agreed with a second analysis for all 137 antiferromagnets in our tests, so it is as sure as the calculated order and structure."}, "notes": ["In the calculated order, spins are opposed in all of the Mn–Mn pairs at 3.05 Å and in none at 3.28 Å. The real crystal's pattern can be another.", "The values leave out spin–orbit coupling.", "The remaining notes are on the crystal's structure and ground state.", "r²SCAN can give a metal moments that are too large, or that the real one lacks, and can choose the wrong order.", "r²SCAN's large moments on Mn made several metals' volumes over 5% too large in our tests."], "values": {"is_altermagnet": false, "largest_spin_moment_within_a_sphere_μB": 4.21}, "measured": ["Measured: ordered moment 4.2 μB (body-centred tetragonal, c/a < 1, for Mn).", "Measured: ordered moment 4.6 μB (CsCl type, tetragonally distorted at room temperature, for Mn, extrapolated to 0 K)."], "structure": {"cell": {"a": 3.283, "c": 3.052}, "sites": [["Mn", "1a", 0, 0, 0], ["Au", "1d", 0.5, 0.5, 0.5]], "relaxed_in": "r²SCAN", "starting_structure": "a calculated one from the Materials Project"}, "ground_state": {"method": "r²SCAN", "program": "dft", "energy_above_hull_meV_per_atom": 0, "magnetic_order": "antiferromagnetic"}, "notes_on_the_results": {"notes": ["It isn't an altermagnet, since a translation takes one spin's atoms to the other's, which makes the two spins' bands the same at every k-point. None of the orders that were searched is one.", "The remaining notes are on the crystal's structure and ground state.", "The crystal's relaxation began in space group Pm-3m with 2 atoms in the primitive cell, and didn't keep that symmetry."]}}